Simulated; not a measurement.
{"formula": "Mn2BrCl4", "space_group": "Fdd2", "property": "band gap", "method": {"name": "HSE06, without phonons or spin–orbit coupling", "program": "dft", "known_error": "In our tests HSE06 left no gap in two magnets that are measured to have one of about 1 eV or more."}, "notes": ["The calculation keeps the crystal's symmetry, so it could miss a gap that needs orbitals or charges to order, or atoms to pair.", "The remaining notes are on the crystal's structure and ground state.", "r²SCAN+U+rVV10 can choose the wrong magnetic order, or give one to a crystal that really has none."], "caution": "The crystal's structure or ground state is in some doubt; see the notes after the results.", "values": {"band_gap_eV": 0.0, "sizes_of_the_largest_moments_within_atomic_spheres_μB": {"Mn": 4.12}}, "structure": {"cell": {"a": 12.386, "b": 16.221, "c": 6.694}, "sites": [["Mn", "16b", 0.1292, 0.0782, 0], ["Br", "8a", 0, 0, 0.2214], ["Cl", "16b", 0.0417, 0.104, 0.6814], ["Cl", "16b", 0.0415, 0.2, 0.139]], "relaxed_in": "r²SCAN+U+rVV10 (U = 1.7 eV on Mn)", "starting_structure": "a calculated one from the Alexandria database"}, "ground_state": {"method": "r²SCAN+U+rVV10", "program": "dft", "energy_above_hull_meV_per_atom": 126, "band_gap_eV": 0.0, "magnetic_order": "antiferromagnetic"}, "notes_on_the_results": {"notes": ["The valence and conduction bands overlap, by at least 0.15 eV.", "The remaining notes are on the crystal's structure and ground state.", "The crystal comes out as a metal with its U, which suits insulators: a U favours moments, and an order of charges or orbitals that would open a gap can be missed."]}, "run_times": {"this_property": ["HSE06 single point with band energies (14 atoms, 4×4×4 k-mesh, bands at 5 k-points, spin-polarised): 2.5 min on 16 vCPUs (Intel Xeon).", "HSE06 single point with band energies (14 atoms, 4×4×4 k-mesh, bands at 7 k-points, spin-polarised): 98 s on 32 vCPUs (Intel Xeon).", "PBEsol+U single point, 2 runs (14 atoms, 12 k-points, spin-polarised): 18 to 19 s each on 4 vCPUs (Intel Xeon).", "PBEsol+U search for the lowest filling of the orbitals (14 atoms, 12 k-points, spin-polarised, light settings): 52 s on 4 vCPUs (Intel Xeon).", "Together these used 98 vCPU-minutes."]}}